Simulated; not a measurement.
{"formula": "C22H16N2O14", "space_group": "P-1", "property": "relaxed structure and formation energy", "method": {"name": "r²SCAN+rVV10", "program": "dft", "known_error": "On molecular and organic crystals with hydrogen in our tests, none with a Hubbard U, it put 14 formation energies 0.1 eV per atom below their measured enthalpies, and made volumes 5% too small, on average. Its competing phases and elements may have used any of our builds. Put on one zero, their energies agreed within 0.13 meV per atom in nine of ten, but about one magnetic run in fifty ended in another state."}, "notes": ["A learned potential took the relaxation's first steps, and DFT finished it. No distortion of lower symmetry was looked for, except any that an order of spins or orbitals brings, so the crystal may be unstable against one.", "The hull is built from a list of measured and predicted phases of these elements, in the same method. Most of those were relaxed by a learned potential and then loosely by DFT, which in a few left the potential's cell as it was.", "The formation energy leaves out zero-point energy, which matters with so much hydrogen.", "The cohesive energy is relative to free atoms, and not to free molecules.", "An organic compound can lie far above the hull and still keep, since its bonds change only over high barriers.", "The groups are judged by their atoms' distances, and leave out bonds to metals.", "A label such as C1 counts that element's sites, in the structure's order.", "The formation energy is relative to graphite, H₂ molecules, O₂ molecules and N₂ molecules.", "Our list of phases has no other structure of this formula, so none was compared.", "In a crystal of molecules, the gap in r²SCAN+rVV10 was typically 35 to 45% narrower than by G₀W₀ in our tests."], "values": {"formation_energy_eV_per_atom": -0.49, "energy_above_hull_meV_per_atom": 237, "cohesive_energy_eV_per_atom": 5.24, "band_gap_eV": 2.99, "gap_is_direct": false, "least_direct_gap_eV": 3.01, "density_g_per_cm3": 1.75, "volume_Å3_per_atom": 9.37, "magnetic_order": "none", "covalent_groups_of_non_metals_per_formula_unit": {"C4H4N2O2": 1, "C9H6O6": 2}, "dimensions_of_bonding": 0, "is_polar": false, "nearest_neighbours_Å": {"H–O": 0.99, "C–H": 1.08, "C–O": 1.22, "O–N": 1.3, "C–C": 1.37}, "neighbours": {"C1 and C2": "1 H at 1.08 Å, 1 N at 1.35 to 1.36 Å and 1 C at 1.37 Å (N–C–C 120°)", "C3, C6 and C11": "2 O at 1.22 to 1.33 Å (122 to 124° apart) and 1 C at 1.48 to 1.49 Å", "C4, C9 and C10": "3 C at 1.39 to 1.49 Å", "C5, C7 and C8": "1 H at 1.08 to 1.09 Å and 2 C at 1.39 Å (C–C–C 119 to 120°)", "H1, H3, H5, H6 and H8": "1 C at 1.08 to 1.09 Å", "H2, H4 and H7": "1 O at 0.99 to 1.00 Å, facing 1 O at 1.63 to 1.64 Å (O–H···O 158 to 171°)", "O1": "1 N at 1.30 Å", "O2, O5 and O6": "1 C at 1.22 to 1.23 Å", "O3, O4 and O7": "1 H at 0.99 to 1.00 Å and 1 C at 1.32 to 1.33 Å", "N": "1 O at 1.30 Å and 2 C at 1.35 and 1.36 Å"}, "lowest_mixture_of_other_formulas": [{"formula": "NH4HCO3", "space_group": "Pccn", "share_of_atoms": 0.37, "formation_energy_eV_per_atom": -0.965, "structure_is_from": "the Materials Project"}, {"formula": "C", "share_of_atoms": 0.324}, {"formula": "H2O", "space_group": "R-3", "share_of_atoms": 0.167, "formation_energy_eV_per_atom": -1.067, "structure_is_from": "the Materials Project"}, {"formula": "CO2", "space_group": "Pa-3", "share_of_atoms": 0.139, "formation_energy_eV_per_atom": -1.384, "structure_is_from": "the Materials Project"}], "energy_above_that_mixture_meV_per_atom": 237}, "structure": {"cell": {"a": 7.714, "b": 7.996, "c": 8.558, "alpha": 78.73, "beta": 80, "gamma": 81.07}, "sites": [["C", "2i", 0.0257, 0.072, 0.3421], ["C", "2i", 0.0425, 0.1628, 0.4575], ["C", "2i", 0.1594, 0.5488, 0.0591], ["C", "2i", 0.2967, 0.4204, 0.991], ["C", "2i", 0.3185, 0.4193, 0.826], ["C", "2i", 0.3308, 0.9121, 0.8811], ["C", "2i", 0.4089, 0.3095, 0.0874], ["C", "2i", 0.4306, 0.7988, 0.1481], ["C", "2i", 0.4536, 0.3081, 0.7566], ["C", "2i", 0.4533, 0.799, 0.9832], ["C", "2i", 0.4679, 0.2982, 0.5832], ["H", "2i", 0.0438, 0.1245, 0.2147], ["H", "2i", 0.0611, 0.6281, 0.2542], ["H", "2i", 0.0801, 0.2913, 0.4291], ["H", "2i", 0.1299, 0.0792, 0.8782], ["H", "2i", 0.2302, 0.5052, 0.7517], ["H", "2i", 0.3243, 0.884, 0.2018], ["H", "2i", 0.3895, 0.8182, 0.5788], ["H", "2i", 0.3928, 0.3113, 0.2155], ["O", "2i", 0.029, 0.1776, 0.7251], ["O", "2i", 0.0821, 0.6689, 0.9759], ["O", "2i", 0.1328, 0.5233, 0.2191], ["O", "2i", 0.2068, 0.012, 0.958], ["O", "2i", 0.3442, 0.9152, 0.7358], ["O", "2i", 0.356, 0.3677, 0.4992], ["O", "2i", 0.3853, 0.7985, 0.4688], ["N", "2i", 0.0154, 0.0913, 0.6153]], "relaxed_in": "r²SCAN+rVV10", "before_relaxation": {"source": "a measured one from the Crystallography Open Database", "space_group": "P-1", "cell": {"a": 7.952, "b": 8.094, "c": 8.627, "alpha": 78.62, "beta": 80.7, "gamma": 79.77}, "sites": [["C", "2i", 0.0292, 0.0687, 0.3431], ["C", "2i", 0.0434, 0.1595, 0.4579], ["C", "2i", 0.1621, 0.5482, 0.056], ["C", "2i", 0.2989, 0.4198, 0.9893], ["C", "2i", 0.3182, 0.4167, 0.8262], ["C", "2i", 0.3298, 0.9098, 0.879], ["C", "2i", 0.4118, 0.3113, 0.0866], ["C", "2i", 0.4321, 0.8005, 0.145], ["C", "2i", 0.4518, 0.3051, 0.7591], ["C", "2i", 0.4528, 0.798, 0.9823], ["C", "2i", 0.4655, 0.2946, 0.5869], ["H", "2i", 0.0446, 0.1116, 0.2299], ["H", "2i", 0.075, 0.624, 0.2401], ["H", "2i", 0.0772, 0.2677, 0.4343], ["H", "2i", 0.145, 0.074, 0.876], ["H", "2i", 0.2387, 0.4935, 0.7567], ["H", "2i", 0.3369, 0.8745, 0.1957], ["H", "2i", 0.394, 0.818, 0.566], ["H", "2i", 0.4002, 0.3158, 0.2028], ["O", "2i", 0.0243, 0.1775, 0.7243], ["O", "2i", 0.0832, 0.6662, 0.9728], ["O", "2i", 0.1387, 0.5232, 0.2149], ["O", "2i", 0.2098, 0.0119, 0.9542], ["O", "2i", 0.34, 0.9085, 0.7366], ["O", "2i", 0.3572, 0.3652, 0.5018], ["O", "2i", 0.3907, 0.8035, 0.4626], ["N", "2i", 0.0128, 0.0908, 0.6144]]}}, "measured": ["Measured at 105 K: a = 7.952 Å, b = 8.094 Å, c = 8.627 Å, α = 78.62°, β = 80.70° and γ = 79.77° (Acta Crystallographica C, 2014; COD 2019426). The relaxed volume is 4.8% smaller. In the measured cell, the relaxed fractional coordinates put every atom but H within 0.08 Å of its measured place, and every H within 0.20 Å. A measured place of H is often rough, above all where it was found with X-rays, which hardly see H and put it too near the atom that it is bonded to."], "notes_on_the_results": {"notes": ["The strongest bonds, judged by their lengths, form separate C₉H₆O₆ and C₄H₄O₂N₂ groups, and the shortest contact between those is H–O at 1.63 Å. Between atoms other than H it is O–O at 2.58 Å.", "No moments survive from a start with parallel spins.", "The band gap is indirect, from the zone-boundary point k = (0.5, 0, 0.5) to a point near k = (−0.34, 0.32, 0.08). The least direct gap lies at the zone-boundary point k = (0.5, 0.5, 0). Here k is in the reciprocal axes of the conventional cell."]}, "run_times": {"relaxation_and_ground_state": ["The learned potential PET-MAD, first guess at the structure, which DFT may not use (54 atoms): 35 s on 4 vCPUs (Intel Xeon).", "r²SCAN+rVV10 single point (54 atoms, 3×3×3 k-mesh, spin-polarised): 23 s on 16 vCPUs (Intel Xeon).", "r²SCAN+rVV10 relaxation, 3 runs (54 atoms): from 23 s (3×3×3 k-mesh, 2 steps) to 36 s (3×3×3 k-mesh, 12 steps) on 16 vCPUs, summing to 89 s.", "r²SCAN+rVV10 single point with band energies, 2 runs (54 atoms, 3×3×3 k-mesh): 39 s (bands at 70 k-points) and 43 s (bands at 92 k-points) on 16 vCPUs (Intel Xeon).", "Together these used 54 vCPU-minutes."]}}